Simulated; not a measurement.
{"formula": "CaRhB", "space_group": "P4/nmm", "property": "optical response and colour of a metal", "method": {"name": "r²SCAN+rVV10", "program": "dft", "known_error": "In our tests on 21 metals, its reflectance near 633 nm missed the measured one by 4 percentage points in the median, but by 19 to 28 in copper, TiN and AuAl₂, and in an earlier test by 38 in VN."}, "notes": ["The spectrum is that of independent particles, without local fields or spin–orbit coupling. The free electrons' damping isn't calculated, but taken as 0.1 eV. The transitions between bands are smeared by 0.1 eV, and their lifetimes, which would smooth peaks and dips, are left out.", "A reflectance is a flat surface's at normal incidence, and the colour is that of its mirror reflection in daylight. They and ε are means over polarisations. The film is free-standing and has that mean ε, and the sunlight is AM1.5G. The sphere is far smaller than the wavelength, and a value for a range is a mean over photon energy.", "Local fields would change ε most for light polarised perpendicular to its layers.", "The lowest plasmon is taken as the first energy at which ε₁ rises through zero with an ε₂ under 2, or under 5 if that zero is sharp. The strongest peak of energy loss can lie far higher. Over 8 eV ε₁ often grazes zero, so the plasmon can be many eV wide, and another zero could have counted. Its energy hasn't been tested against measurement."], "caution": "The crystal's structure or ground state is in some doubt; see the notes after the results.", "values": {"unscreened_plasma_energy_of_free_electrons_eV": 1.87, "least_unscreened_plasma_energy_over_polarisations_eV": 1.57, "polarisation_of_plasmon_and_onset": "across c", "lowest_plasmon_eV": 9.59, "interband_onset_eV": null, "reflectance_percent": {"450 nm": 28, "550 nm": 48, "633 nm": 53, "650 nm": 53}, "permittivity_at_633_nm": {"ε1": -1.9, "ε2": 11}, "interband_ε2": {"0.5 eV": 62, "0.75 eV": 42, "1 eV": 33, "1.25 eV": 20, "1.5 eV": 13, "2 eV": 11, "3 eV": 5.5, "5 eV": 5.5}, "plasmonic_quality_−ε1/ε2_at_633_nm": 0.18, "colour_CIELAB": {"L*": 74, "a*": 0, "b*": 23, "C*": 23}, "sunlight_absorbed_by_an_opaque_piece_percent": 48, "daylight_through_a_10_nm_film_percent": 45, "width_of_hyperbolic_range_eV": 0.0, "absorption_of_a_small_sphere_in_water_um2_per_um3": {"400 to 700 nm": 28, "700 to 1350 nm": 8.6}, "mean_interband_ε2_from_800_to_2500_nm": 32}, "structure": {"origin_choice": 2, "cell": {"a": 3.829, "c": 7.95}, "sites": [["Ca", "2c", 0.25, 0.25, 0.2977], ["Rh", "2a", 0.75, 0.25, 0], ["B", "2c", 0.25, 0.25, 0.8868]], "relaxed_in": "r²SCAN+rVV10", "starting_structure": "a guess, made by putting other elements into a structure that a learned potential had relaxed, and scaling its cell"}, "ground_state": {"method": "r²SCAN+rVV10", "program": "dft", "energy_above_hull_meV_per_atom": 51, "magnetic_order": "none"}, "notes_on_the_results": {"notes": ["The free electrons' plasma energy is 1.87 eV (2.0 across c and 1.6 along c). The plasmon is given for light polarised across c, where the crystal conducts best. That polarisation's ε₁ first rises through zero at 0.23 eV, but with an ε₂ of 89 that is too damped to count as a plasmon. The lowest zero that is sharp, or has little loss, is the plasmon at 9.59 eV. By axis, the lowest plasmons are: none under 8 eV (a zero at 0.23 eV is too damped) across c and 2.44 eV (a zero at 0.12 eV is too damped) along c.", "Up to 8 eV, the mean ε₂ of the transitions between bands has a local peak of 6.4 at 4.2 eV. For light polarised across c, the ε₂ of the transitions between bands is already over 1 at 0.3 eV, the lowest energy that is looked at, so no onset is given. A clear window, in which it stays under 1 just above the plasmon, is looked for only where the plasmon lies under 5 eV.", "At 633 nm, depending on the polarisation, it reflects 50% across c and 58% along c, a contrast of 8 points.", "Between 0.5 and 5 eV, a small sphere of it in water absorbs with its most prominent peak at 2.19 eV, where its cross-section for each volume is 35 μm² per μm³ and ε is −2.0 + 2.6i for the polarisation that absorbs most. By 5 eV that cross-section has risen further, to 58. The sphere's plasmon needs ε₁ near −3.5 and a small ε₂.", "From 5.89 eV to 6.79 eV, ε₁ is negative for one polarisation and positive for another, and that is the widest of several such stretches. But to count as hyperbolic it has to be larger in size than ε₂ in both, and no such range is 0.05 eV wide. Within that stretch it comes nearest at 6.67 eV, where ε is −0.85 + 4.1i across c and 1.6 + 7.4i along c.", "The remaining notes are on the crystal's structure and ground state.", "The ground state's bands, in r²SCAN+rVV10, touch or overlap only slightly, and that functional can close a real gap."]}, "run_times": {"this_property": ["r²SCAN+rVV10 single point with independent-particle optics (6 atoms, 512 k-points, 87 bands, k·p interpolation between the k-points): 36 s on 4 vCPUs (AMD EPYC)."]}}